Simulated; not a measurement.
{"formula": "LaIr4B4", "space_group": "P4_2/n", "property": "surface energy and work function", "of": {"face": "(1 1 0)", "termination": "half a plane of La, with B at 0.66 Å beneath it as cut"}, "method": {"name": "r²SCAN on a slab", "program": "dft", "known_error": "In our r²SCAN tests, work functions were 0.2 eV too low on average and up to 0.7 (37 faces of 16 crystals), and five elements' mean surface energies within 21% of measurement; compounds' are untested."}, "notes": ["The surface stress is rough: in our test on one face of a metal, it went from 0.8 to 1.9 N/m with the mesh and the thickness.", "The cut leaves half of one plane on each side, and a face that ends in a whole plane can have very different values.", "The cut breaks 27.8 La–B (2.93 to 3.45 Å), 18.5 La–Ir (3.17 to 3.28 Å), 9.3 Ir–B (2.10 Å), 4.6 B–B (1.88 Å), 4.6 Ir–Ir (2.83 Å) and 4.6 La–La (3.96 Å) bonds per nm², for the two new faces together.", "The slab is bare and stoichiometric. A learned potential (PET-OMat) chose its cut and starting positions, from which r²SCAN relaxed it. A reconstruction may have been missed, and no other thickness was tried.", "The values leave out spin–orbit coupling.", "The remaining notes are on the crystal's structure and ground state.", "A real form can lie above another if it is made at high pressure or temperature. DFT can also misrank two forms, as r²SCAN puts rutile above anatase, and hcp Co above bcc."], "caution": "The crystal's structure or ground state is in some doubt; see the notes after the results.", "values": {"surface_energy_J_per_m2": 1.88, "work_function_eV": 2.71, "tensile_surface_stress_averaged_over_directions_N_per_m": 2.3, "outer_atoms_move_out_from_slab_middle_A": {"La": -0.21}}, "structure": {"origin_choice": 2, "cell": {"a": 7.717, "c": 3.96}, "sites": [["La", "2a", 0.25, 0.25, 0.25], ["Ir", "8g", 0.0909, 0.6408, 0.1438], ["B", "8g", 0.0296, 0.9082, 0.1445]], "relaxed_in": "r²SCAN", "starting_structure": "a measured one from the Crystallography Open Database", "slab": {"atoms": 72, "thickness_A": 10.9, "surface_cell": {"a": 7.92, "b": 10.91, "gamma": 90.0}}}, "ground_state": {"method": "r²SCAN", "program": "dft", "energy_above_hull_meV_per_atom": 10, "magnetic_order": "none"}, "notes_on_the_results": {"notes": ["The remaining notes are on the crystal's structure and ground state.", "The crystal lies 10 meV per atom above another structure of this formula, one from our own calculations in space group P-1."]}, "run_times": {"this_property": ["The learned potential PET-OMat, first guess at the structure, which DFT may not use (18 atoms): 10 s on 4 vCPUs (AMD EPYC).", "The learned potential PET-OMat, screening and relaxations of candidate slabs, 3 runs (at most 112 atoms): from 77 s (1 face) to 8.0 min (13 faces) on 16 vCPUs (AMD EPYC), summing to 12 min.", "r²SCAN relaxation in a fixed cell, 4 runs (cell with vacuum, 7 steps): from 1.7 min (36 atoms, 50 k-points) to 2.8 min (90 atoms, 20 k-points) on 16 vCPUs (AMD EPYC), summing to 8.7 min.", "r²SCAN single point, 8 runs: from 26 s (18 atoms, 882 k-points) to 2.3 min (90 atoms, 42 k-points, cell with vacuum) on 16 vCPUs (AMD EPYC), summing to 10 min.", "Together these used 8.1 vCPU-hours.", "These runs were for 4 cuts of its faces together."]}}